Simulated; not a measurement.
{"formula": "Zr2V2FeCo", "space_group": "Amm2", "property": "magnetic ground state among collinear orders", "method": {"name": "r²SCAN", "program": "dft", "known_error": "On metals of V to Ni other than oxides and halides in our tests, it told rightly whether a magnet has a net moment or is an antiferromagnet in 82 of 96, made strong magnets' net moments 14% too large on average, and gave moments to 13 of 22 that have no magnetic order. Its competing phases and elements may have used any of our builds. Put on one zero, their energies agreed within 0.13 meV per atom in nine of ten, but about one magnetic run in fifty ended in another state."}, "notes": ["The moments are spins alone, and a site's is that within a sphere whose radius is about 0.4 of its atom's shortest bond.", "A label such as Zr1 counts that element's sites, in the structure's order.", "r²SCAN puts the magnetic metals Cr, Fe and Co too low in energy beside many of their compounds, so one that has been made can seem unstable, most of all where that element is among its competing phases.", "Plain r²SCAN's moments in the antiferromagnetic metals that we tested were about right where the measured ones are large, but 1 to 2 μB too high where those are about 2 μB or less. Plain r²SCAN also gives moments, small or large, to many metals that have no magnetic order."], "caution": "Some of these results are doubtful; see the notes after them.", "structure": {"cell": {"a": 8.166, "b": 5.189, "c": 8.801}, "sites": [["Zr", "4c", 0.1994, 0, 0], ["Zr", "4c", 0.3162, 0, 0.3334], ["V", "2a", 0, 0, 0.493], ["V", "2b", 0.5, 0, 0.8243], ["V", "4d", 0, 0.2493, 0.251], ["Fe", "4c", 0.2572, 0, 0.6642], ["Co", "4e", 0.5, 0.2475, 0.0733]], "relaxed_in": "r²SCAN", "starting_structure": "a calculated one, made by putting other elements into a structure from the Materials Project or the Crystallography Open Database and relaxing it with the learned potential PET-OMat"}, "values": {"magnetic_order": "antiferromagnetic", "kind_of_order_is_decided_in_this_method": true, "net_moment_μB_per_formula_unit": 0.0, "site_moments_μB": {"Zr1": [0.07, -0.07], "Zr2": [0.04, -0.04], "V1": [0.71, -0.71], "V2": [0.89, -0.89], "V3": [0.72, -0.72], "Fe": [2.37, -2.37], "Co": [1.51, -1.51]}, "list_of_orders": [{"order": "the ground state's order (spins opposed in all of the Fe–V2 pairs at 2.45 Å, none of the Co–Fe pairs at 2.49 Å, none of the Co–V2 pairs at 2.51 Å, none of the Fe–Fe pairs at 3.95 Å and none at 4.26 Å)", "energy_meV_per_magnetic_atom": -5.7}, {"order": "spins opposed in all of the Fe–V2 pairs at 2.45 Å, none of the Co–Fe pairs at 2.49 Å, none of the Co–V2 pairs at 2.51 Å, none of the Fe–Fe pairs at 3.95 Å and all at 4.26 Å", "energy_meV_per_magnetic_atom": -2.6}, {"order": "spins opposed in all of the Fe–V2 pairs at 2.45 Å, none of the Co–Fe pairs at 2.49 Å, all of the Co–V2 pairs at 2.51 Å, none of the Fe–Fe pairs at 3.95 Å and all at 4.26 Å (1.2 μB on V)", "energy_meV_per_magnetic_atom": 0.0}, {"order": "spins opposed in all of the Fe–V2 pairs at 2.45 Å, none of the Co–Fe pairs at 2.49 Å, all of the Co–V2 pairs at 2.51 Å, none of the Fe–Fe pairs at 3.95 Å and none at 4.26 Å (1.2 μB on V)", "energy_meV_per_magnetic_atom": 0}]}, "ground_state": {"method": "r²SCAN", "program": "dft", "energy_above_hull_meV_per_atom": 52}, "notes_on_the_results": {"notes": ["By their coarse meshes of k-points, the list's energies can be several meV off.", "Spins are opposed in all of the Fe–V2 pairs at 2.43 Å and in all of the V1–V3 pairs at 2.49 Å.", "This is the lowest state found from 26 collinear starts. The list's distances and energies, per V or Fe or Co atom, are from rougher runs with fewer k-points, on the structure relaxed from parallel spins. With the two compared states relaxed and with the full k-points, this state lies 9.3 meV per V or Fe or Co atom below the state that parallel spins led to. Some spins of a parallel start turned over by themselves, so there is no relaxed parallel state to compare with. The list leaves out further states, from +49 up."]}}